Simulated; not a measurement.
{"guest": "Cu", "face": "Rh(100)", "about": "Cu in place of Rh, from the face inwards. That bears on whether it gathers at the face of a growing film of Rh, or is buried in it.", "method": "Plane-wave PAW DFT in VASP 6.6.1, with its usual datasets at 450 eV. rev-vdW-DF2 made the structures, from the proposals of the learned potential PET-MAD. RPBE, BEEF-vdW and r²SCAN+rVV10 are single points on those, with all lengths scaled to each one's own lattice. The face is an ideal one, in a small cell with no other defect, and energies are electronic unless they say otherwise. The slab is Rh48, 9.4 Å thick with its lowest 16 atoms held, in a cell of 0.58 nm² by 23 Å. Its k-mesh is 3×3 for structures and 5×5 for energies, which are extrapolated from a Gaussian smearing of 0.2 eV, and have a dipole correction. The slab's runs have no spin, and each state was tested for a magnet from one start in rev-vdW-DF2. Against rev-vdW-DF2's, lengths are +1.2% in RPBE, +1.2% in BEEF-vdW, -0.3% in r²SCAN+rVV10. The guest is counted from solid Cu, and the atom that it replaces from solid Rh.", "search": "One Rh atom was replaced in each of 3 of its planes. At each site, PET-MAD relaxed 32 starts up to 1.5 Å off the site, and DFT the lowest one or two that stayed within 2.4 Å of it and left the other atoms on theirs. Any structure in which whole planes of the film had slid was set aside, even if lower, since these values are for the unfaulted film. The guest may be lower between the atoms, on top of the face, or where a neighbour has filled the site, none of which is sought here, and nor is any barrier.", "known_errors": ["Our check against measurements, mostly quoted ones, had only lone atoms in pure metals, with no halogen and only two on a lattice site. It added the interstitials' zero-point energies. For the deepest H's energy against the enthalpy of solution in the bulk, in 14 cases (H), rev-vdW-DF2 was off by a mean 0.11 eV (24% of their mean size), and by 21% in the changes between them, which met our mark. The first figure is 42% in RPBE, 52% in BEEF-vdW and 23% in r²SCAN+rVV10. For the face's state against the deepest, beside the enthalpy of segregation, in 15 cases (C, S, Si and H), rev-vdW-DF2 was off by a mean 0.29 eV (23% of their mean size), and by 56% in the changes between them, which missed our mark. The first figure is 25% in RPBE, 25% in BEEF-vdW and 30% in r²SCAN+rVV10. Those on a lattice site were off by 0.70 eV (50%) and 0.75 eV (79%), against measurements that we had marked beforehand as weak.", "In random samples, the differences between a case's states and tops moved by a mean 0.01 eV (1% of their mean size) and at most 0.10 eV, in 174 cases, with two more k-points each way in rev-vdW-DF2. Lone atoms' formation energies then moved by a mean 0.01 eV (1% of their mean size) and at most 0.14 eV, in 171 cases. The Bader charges' grid wasn't tested.", "Our DFT code, a second code with its own datasets, differed on the energies between states and tops by a mean 0.02 eV (1% of their mean size) and at most 0.14 eV, in 122 cases, and in r²SCAN+rVV10 by a mean 0.02 eV (1% of their mean size) and at most 0.15 eV, in 122 cases. It didn't repeat the formation energies.", "On lattice sites, a larger slab moved those differences in rev-vdW-DF2 by a mean 0.11 eV (13% of their mean size) and at most 0.53 eV, in 18 cases, and the formation energies by a mean 0.09 eV (5% of their mean size) and at most 0.59 eV, in 20 cases.", "Between the atoms, a larger slab moved those differences in rev-vdW-DF2 by a mean 0.08 eV (4% of their mean size) and at most 0.37 eV, in 9 cases, and the formation energies by a mean 0.05 eV (4% of their mean size) and at most 0.20 eV, in 9 cases.", "With three times the starts, on the same potential, 1 of 119 states and 1 of 15 tops were new or over 0.05 eV lower."], "sites": [{"site_under_the_outermost_atoms_Å": 0.0, "the_guest_lies": "in the site", "formation_energy_eV": {"rev-vdW-DF2": -0.16, "RPBE": -0.15, "BEEF-vdW": -0.16, "r²SCAN+rVV10": -0.14, "range": "0.02 eV, 13% of their mean size", "signs": "agree"}, "energy_over_that_at_3.7_Å_eV": {"rev-vdW-DF2": -0.57, "RPBE": -0.5, "BEEF-vdW": -0.52, "r²SCAN+rVV10": -0.54, "range": "0.07 eV, 13% of their mean size", "signs": "agree"}, "in_rev-vdW-DF2": {"move_off_the_site_Å": 0.01, "height_over_the_clean_face's_outermost_atoms_Å": 0.01, "nearest_neighbours_Å": {"Rh": [2.64, 2.64, 2.64, 2.64, 2.7, 2.7, 2.7, 2.7]}, "bader_charge_e": 0.15, "largest_move_of_a_film_atom_Å": 0.02, "it_and_its_neighbours_Å": "Cu 0.00 0.00 0.01; Rh -1.90 0.00 -1.83; Rh 0.00 1.90 -1.83; Rh 0.00 -1.90 -1.83; Rh 1.90 0.00 -1.83; Rh -1.91 1.91 -0.01; Rh 1.91 1.91 -0.01; Rh 1.91 -1.91 -0.01; Rh -1.91 -1.91 -0.01"}}, {"site_under_the_outermost_atoms_Å": 1.8, "the_guest_lies": "in the site", "formation_energy_eV": {"rev-vdW-DF2": 0.36, "RPBE": 0.31, "BEEF-vdW": 0.28, "r²SCAN+rVV10": 0.31, "range": "0.08 eV, 25% of their mean size", "signs": "agree"}, "energy_over_that_at_3.7_Å_eV": {"rev-vdW-DF2": -0.05, "RPBE": -0.04, "BEEF-vdW": -0.07, "r²SCAN+rVV10": -0.08, "range": "0.04 eV, of values near zero", "signs": "agree"}, "in_rev-vdW-DF2": {"move_off_the_site_Å": 0.06, "height_over_the_clean_face's_outermost_atoms_Å": -1.89, "nearest_neighbours_Å": {"Rh": [2.64, 2.64, 2.64, 2.64, 2.66, 2.66, 2.66, 2.66, 2.69, 2.69, 2.69, 2.69]}, "bader_charge_e": 0.25, "largest_move_of_a_film_atom_Å": 0.04, "it_and_its_neighbours_Å": "Cu 0.00 0.00 -1.89; Rh 1.87 0.00 -0.03; Rh -1.87 0.00 -0.03; Rh 0.00 1.87 -0.03; Rh 0.00 -1.87 -0.03; Rh 1.91 0.00 -3.74; Rh -1.91 0.00 -3.74; Rh 0.00 -1.91 -3.74; Rh 0.00 1.91 -3.74; Rh -1.90 1.90 -1.84; Rh 1.90 1.90 -1.84; Rh -1.90 -1.90 -1.84; Rh 1.90 -1.90 -1.84"}}, {"site_under_the_outermost_atoms_Å": 3.7, "the_guest_lies": "in the site", "formation_energy_eV": {"rev-vdW-DF2": 0.41, "RPBE": 0.35, "BEEF-vdW": 0.36, "r²SCAN+rVV10": 0.4, "range": "0.06 eV, 16% of their mean size", "signs": "agree"}, "in_rev-vdW-DF2": {"move_off_the_site_Å": 0.02, "height_over_the_clean_face's_outermost_atoms_Å": -3.75, "nearest_neighbours_Å": {"Rh": [2.69, 2.69, 2.69, 2.69, 2.69, 2.69, 2.69, 2.69, 2.7, 2.7, 2.7, 2.7]}, "bader_charge_e": 0.2, "largest_move_of_a_film_atom_Å": 0.02, "it_and_its_neighbours_Å": "Cu 0.00 0.00 -3.75; Rh 1.90 0.00 -5.65; Rh 0.00 1.90 -5.65; Rh 0.00 -1.90 -5.65; Rh -1.90 0.00 -5.65; Rh -1.89 0.00 -1.84; Rh 0.00 1.89 -1.84; Rh 0.00 -1.89 -1.84; Rh 1.89 0.00 -1.84; Rh 1.91 1.91 -3.74; Rh -1.91 1.91 -3.74; Rh 1.91 -1.91 -3.74; Rh -1.91 -1.91 -3.74"}}], "run_times": ["rev-vdW-DF2 single points on a crystal at several volumes in VASP, 2 runs (1 atoms): 361 to 406 s each on 16 vCPUs (AMD EPYC).", "RPBE single points on a crystal at several volumes in VASP, 2 runs (1 atoms): 24 to 28 s each on 16 vCPUs (AMD EPYC, Intel Xeon).", "BEEF-vdW single points on a crystal at several volumes in VASP, 2 runs (1 atoms): 242 to 333 s each on 16 vCPUs (AMD EPYC, Intel Xeon).", "r²SCAN+rVV10 single points on a crystal at several volumes in VASP, 2 runs (1 atoms): 81 to 82 s each on 16 vCPUs (AMD EPYC).", "a search with the learned potential PET-MAD, 4 runs (48 atoms): 33 to 49 s each on 16 vCPUs (AMD EPYC, Intel Xeon).", "rev-vdW-DF2 relaxation of a slab in VASP, with the learned potential PET-MAD choosing the steps, 5 runs (48 atoms): 665 to 1,278 s each on 16 vCPUs (AMD EPYC).", "rev-vdW-DF2 single point on a slab in VASP, with Bader's charges by critic2, 4 runs (48 atoms): 901 to 1,279 s each on 16 vCPUs (AMD EPYC).", "RPBE, BEEF-vdW and r²SCAN+rVV10 single points on a slab in VASP, 4 runs (48 atoms): 2,805 to 4,822 s each on 16 vCPUs (AMD EPYC, Intel Xeon).", "rev-vdW-DF2 test for spin in VASP, 4 runs (48 atoms): 1,334 to 4,755 s each on 16 vCPUs (AMD EPYC, Intel Xeon)."]}